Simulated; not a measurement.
{"formula": "Pd15In4Bi", "space_group": "P4/mmm", "property": "Bader charges", "method": {"name": "r²SCAN, with Bader's analysis of the density", "program": "our DFT code", "known_error": "In our tests on over 100 crystals, our DFT code's and VASP's mean charges of an element differed by 0.01 e in the median, and by about 0.3 e at most, in perchlorates, where our DFT code's match a calculation with all the electrons."}, "notes": ["A Bader charge is not an oxidation state: in a salt it's usually smaller, and in an alloy it also counts how the atoms share the space.", "Our own script averages the atoms' charges, and gives any maximum of the density on a bond between two like atoms of a non-metal or metalloid to those atoms.", "Electrons between the atoms, as in an electride, count as an atom's unless the density has a maximum there.", "The values leave out spin–orbit coupling."], "structure": {"cell": {"a": 4.02, "c": 20.066}, "sites": [["Pd", "1a", 0, 0, 0], ["Pd", "2e", 0, 0.5, 0.5], ["Pd", "2g", 0, 0, 0.2022], ["Pd", "2g", 0, 0, 0.4012], ["Pd", "4i", 0, 0.5, 0.104], ["Pd", "4i", 0, 0.5, 0.3025], ["In", "2h", 0.5, 0.5, 0.2049], ["In", "2h", 0.5, 0.5, 0.4013], ["Bi", "1c", 0.5, 0.5, 0]], "relaxed_in": "r²SCAN", "starting_structure": "a calculated one from the Alexandria database"}, "values": {"mean_charges_e": {"Pd": -0.27, "In": 0.85, "Bi": 0.72}, "mean_basin_volumes_Å3": {"Pd": 16.5, "In": 14.6, "Bi": 18.3}}, "ground_state": {"method": "r²SCAN", "program": "our DFT code", "energy_above_hull_meV_per_atom": 21, "magnetic_order": "none"}, "run_times": {"this_property": ["Our DFT code, r²SCAN single point with Bader charges (20 atoms, 676 k-points): 39 s on 16 vCPUs (AMD EPYC)."]}}